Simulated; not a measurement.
{"formula": "La2Cu2O2TeS", "space_group": "P4mm", "property": "electronic permittivity and Born charges", "method": {"name": "HSE06 perturbation theory, with the ions held, on the structure from r²SCAN", "program": "dft", "known_error": "In our tests of HSE06 on 19 crystals without moments, the electronic permittivity was typically 2% from the measured one, and at worst 35% too low."}, "notes": ["The indices and the reflectance, at normal incidence, hold well below the gap and above the vibrations, and the polarisability is by Clausius and Mossotti's relation. A single permittivity is a mean over directions, and the single index and the reflectance follow from the mean electronic permittivity. The principal indices are listed lowest first, and the birefringence is their spread.", "Tensors have x along a and y in the plane of a and b, and a Born tensor is that of the atom at its site's listed position, with a row for each direction of the field. An element's sites are numbered in the structure's order.", "The structure's stability wasn't tested in HSE06.", "The values leave out spin–orbit coupling.", "The remaining notes are on the crystal's structure and ground state.", "r²SCAN puts Cu's and Ag's filled d levels too high, so such a compound's gap is typically 0.6 to 1.1 eV too narrow, and can close.", "With spin–orbit coupling a gap in r²SCAN is usually too narrow, so it needn't be nearer the real one than the gap without."], "structure": {"cell": {"a": 4.075, "c": 9.011}, "sites": [["La", "1a", 0, 0, 0], ["La", "1b", 0.5, 0.5, 0.2725], ["Cu", "2c", 0.5, 0, 0.6798], ["O", "2c", 0.5, 0, 0.1371], ["Te", "1a", 0, 0, 0.488], ["S", "1b", 0.5, 0.5, 0.8194]], "relaxed_in": "r²SCAN", "starting_structure": "a calculated one from the Open Quantum Materials Database"}, "values": {"electronic_permittivity": 6.63, "refractive_index": 2.57, "principal_refractive_indices": [2.454, 2.633, 2.633], "birefringence": 0.179, "reflectance_below_the_gap": 0.194, "electronic_polarisability_Å3_per_formula_unit": 23.3, "electronic_permittivity_tensor": [[6.93, 0, 0], [0, 6.93, 0], [0, 0, 6.02]], "born_charges_e": [{"site": "La1", "mean": 4.74, "tensor": [[4.58, 0, 0], [0, 4.58, 0], [0, 0, 5.06]]}, {"site": "La2", "mean": 4.51, "tensor": [[4.46, 0, 0], [0, 4.46, 0], [0, 0, 4.6]]}, {"site": "Cu", "mean": 0.8, "tensor": [[0.89, 0, 0], [0, 1.03, 0], [0, 0, 0.48]]}, {"site": "O", "mean": -3.21, "tensor": [[-3.03, 0, 0], [0, -3.1, 0], [0, 0, -3.49]]}, {"site": "Te", "mean": -2.05, "tensor": [[-2.2, 0, 0], [0, -2.2, 0], [0, 0, -1.75]]}, {"site": "S", "mean": -2.37, "tensor": [[-2.62, 0, 0], [0, -2.62, 0], [0, 0, -1.89]]}]}, "ground_state": {"method": "r²SCAN", "program": "dft", "energy_above_hull_meV_per_atom": 25, "magnetic_order": "none"}, "run_times": {"this_property": ["HSE06 single point (8 atoms, 32 k-points): 9 s on 16 vCPUs (AMD EPYC).", "HSE06 DFPT permittivity and Born charges with their ground state (8 atoms, 32 k-points, 400-point k-mesh for the field's response in a reduced basis, 864-point k-mesh for the sum of the electric susceptibility, 18-point k-mesh for the exact exchange in that response): 14 min on 32 vCPUs (Intel Xeon).", "Together these used 7.7 vCPU-hours."]}}